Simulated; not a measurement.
{"material": "amorphous SiO₂/largely crystalline HfO₂ with an oxide layer of 75% Po and 25% In", "family": "dipole layers between amorphous silica and largely crystalline hafnia", "design": {"dopant": "Po", "codopant": "In", "share": 25}, "added_cations_1e14_per_cm2": {"In": 1.81, "Po": 5.44}, "method": "Learned potentials made this structure. NEP89 quenched the two films, and PET-MAD relaxed them, and then, with every mass set to 25 u, melted the middle of the stack at 5000 K, held it at 3200 K for 4.5 ps, cooled it to 1400 K in 9 ps and then to 100 K, and relaxed it. r²SCAN at 500 eV (PAW, Γ point, dipole correction) then relaxed it for up to 12 steps, towards 0.12 eV/Å. Atoms tagged 0 stayed where the potentials put them, and those tagged 2 moved as one body. The undoped stacks' and crystalline oxides' values were calculated beforehand in the DFT code, with the same PAW files. A threshold shift is the vacuum step of a blank, which is the same stack with a layer of HfO₂, less this stack's.", "check_against_measurements": "This method missed its check: for six elements, differences between mean shifts were 0.32 V off, where 0.25 was allowed and predicting no change gives 0.44. That supports a large change's direction, and not its size. The other quantities are unchecked. No measured shift was compared for In. No measured shift was compared for Po.", "limits": "There is no silicon channel, gate metal or fixed charge, and the layer was put at the interface by hand. The potentials have no explicit long-range electrostatics. PET-MAD's energies favour large dipoles more than r²SCAN's do, so it probably exaggerates differences between layers. The slab's free faces can set its gap. The melt's height is fixed by an assumed volume for each oxide, which the added thickness mostly repeats.", "note": "This is one small glass. Its step scatters from glass to glass by 0.6 to 1.2 V, depending on the layer, so only the mean of many is a prediction. A state's shares are as the DFT code divides it among the atoms, and another division would give other shares.", "zero_of_the_shifts": "The blank only adds HfO₂ to HfO₂, which should shift nothing, yet its vacuum step lies 0.26 ± 0.05 V from that of the stack with no layer, for an unknown cause. So the zero of these shifts is unsure by about that much, and those from the blank were mostly more negative than the measured ones.", "threshold_shift_of_all_cells_V": {"mean": -0.716, "standard_error": 0.068, "cells": 125, "mean_from_the_stack_with_no_layer": -0.455}, "r2SCAN": {"vacuum_step_hafnia_less_silica_eV": -1.229, "slab_gap_eV": 2.655, "highest_filled_state_shares": {"O": 0.95, "Si": 0.0, "Hf": 0.01, "In": 0.04, "Po": 0.0}, "lowest_empty_state_shares": {"O": 0.49, "Si": 0.0, "Hf": 0.07, "In": 0.0, "Po": 0.44}, "threshold_shift_V": -0.001, "largest_force_left_eV_per_angstrom": 0.112, "dopants": {"In": {"effective_coordination_number": 4.23, "oxygen_bond_angstrom": 2.11, "share_of_its_oxygens_on_Si": 0.12, "share_of_its_oxygens_on_Hf": 0.62}, "Po": {"effective_coordination_number": 4.02, "oxygen_bond_angstrom": 2.11, "share_of_its_oxygens_on_Si": 0.23, "share_of_its_oxygens_on_Hf": 0.69}}, "Si_O_Si_bridges": 43, "oxygens_on_one_Si": 10, "O_O_bonds": 0}, "structure_from_the_learned_potentials": {"cell_angstrom": [10.5, 10.5, 29.0], "elements": "O Si O O Si Si O O O O O Si O Si O Si O O Si O O O O Si Si O Si O Si O Si O O O Si Si O O Si O O O Si O Si O Si Si Si O O O Si Si O O O Si O O O O O O O Si O O O O O O O O O Hf Hf O O O O O O O O Hf O O O O O O O Hf O O O O O O Hf Hf O O O O Hf O Hf Hf O O O Hf Hf O O O O Hf O O O Hf O Hf O O O Hf Hf Hf O Hf O Hf O Hf Hf Hf Hf O O Hf O O O O In O O O O O O Po O In Po Po Po O O Po O Po O", "tags": "10000011001001100010110110111100101010111001000100110000111000100000101021221112222212211222121221111221111112211112122111212222222222111122111111111111111111111111111", "positions_angstrom": [[8.457, 9.336, 9.416], [5.124, 1.172, 6.03], [5.323, 3.706, 8.368], [8.865, 1.651, 5.733], [7.66, 2.62, 6.252], [10.136, 1.412, 6.703], [7.848, 1.951, 12.055], [3.965, 0.13, 10.376], [8.237, 4.099, 5.999], [4.528, 6.225, 8.374], [2.785, 3.067, 17.941], [8.641, 9.618, 7.86], [7.549, 8.554, 5.008], [3.847, 0.929, 11.802], [3.349, 2.368, 11.28], [0.167, 6.698, 8.394], [8.772, 8.165, 7.158], [3.753, 8.69, 8.835], [2.929, 10.03, 9.264], [9.89, 0.076, 7.581], [9.054, 3.545, 10.256], [5.343, 1.186, 12.418], [0.75, 8.021, 7.598], [0.779, 2.89, 12.793], [8.108, 9.724, 16.621], [2.434, 0.303, 7.894], [7.329, 8.741, 10.407], [8.0, 7.676, 11.449], [2.401, 3.52, 10.686], [3.306, 4.494, 9.798], [5.025, 7.752, 8.418], [9.002, 6.321, 5.189], [6.234, 1.816, 10.057], [10.246, 2.674, 7.732], [0.369, 0.29, 10.954], [6.013, 2.256, 8.565], [6.875, 10.018, 11.276], [3.163, 4.462, 6.971], [10.157, 2.65, 9.392], [1.682, 4.049, 12.052], [2.965, 1.515, 20.048], [3.552, 1.296, 5.65], [1.809, 5.321, 6.668], [0.809, 1.436, 12.034], [9.44, 5.14, 6.218], [1.423, 5.681, 8.221], [2.34, 0.419, 6.284], [8.475, 3.49, 11.832], [8.935, 7.883, 5.549], [7.305, 10.165, 7.135], [9.791, 3.501, 12.779], [7.904, 3.137, 18.233], [4.047, 4.688, 8.362], [1.264, 8.144, 6.049], [5.156, 1.198, 7.668], [0.493, 4.634, 5.948], [6.166, 8.009, 9.562], [6.618, 1.092, 11.431], [9.924, 1.127, 9.936], [9.471, 5.82, 7.695], [0.996, 1.225, 5.878], [10.416, 8.448, 5.145], [7.474, 4.583, 12.437], [2.024, 6.709, 5.802], [6.22, 2.295, 5.54], [6.49, 9.203, 6.087], [7.465, 2.416, 7.856], [5.609, 8.139, 6.942], [10.344, 7.059, 9.903], [2.268, 9.375, 5.761], [1.186, 3.038, 9.742], [5.518, 10.246, 5.352], [4.408, 4.979, 23.942], [2.638, 6.718, 17.827], [6.892, 10.228, 22.174], [8.367, 3.228, 23.561], [4.942, 9.854, 16.587], [8.285, 8.399, 19.907], [6.7, 9.473, 15.825], [1.642, 3.225, 22.175], [4.41, 8.477, 23.938], [6.889, 3.229, 22.178], [9.615, 3.237, 21.974], [4.41, 1.478, 23.939], [8.366, 5.238, 19.416], [5.777, 4.979, 22.469], [4.368, 10.23, 21.982], [5.863, 3.3, 14.926], [1.221, 2.624, 14.311], [1.642, 6.725, 22.178], [1.968, 1.473, 23.989], [9.662, 1.48, 23.927], [5.52, 1.484, 20.397], [0.529, 4.976, 22.46], [5.356, 3.027, 18.301], [7.222, 8.479, 23.99], [1.967, 4.973, 23.99], [8.26, 1.459, 20.095], [0.144, 6.714, 18.286], [0.979, 8.404, 16.313], [4.088, 3.341, 19.91], [0.532, 8.474, 22.458], [4.364, 6.73, 21.983], [4.486, 4.866, 16.605], [0.914, 4.779, 16.358], [2.914, 4.942, 19.813], [4.027, 10.265, 19.928], [0.25, 4.89, 20.233], [1.427, 8.522, 18.407], [0.532, 1.474, 22.457], [7.223, 1.477, 23.989], [2.93, 8.395, 19.913], [3.758, 1.038, 15.69], [9.261, 10.134, 19.858], [9.413, 3.217, 19.825], [1.968, 8.476, 23.989], [8.745, 3.024, 15.372], [6.891, 6.728, 22.179], [1.645, 10.226, 22.172], [0.14, 2.986, 16.025], [5.58, 4.76, 20.332], [5.147, 6.594, 14.354], [9.661, 4.98, 23.934], [6.725, 1.459, 18.746], [9.662, 8.477, 23.93], [8.368, 6.726, 23.562], [4.362, 3.234, 21.984], [9.615, 6.729, 21.973], [7.22, 4.978, 23.992], [3.113, 3.224, 23.568], [8.368, 10.227, 23.559], [5.78, 1.478, 22.467], [9.618, 10.229, 21.973], [3.115, 10.224, 23.565], [0.345, 8.454, 20.293], [4.448, 2.934, 16.511], [0.176, 10.201, 18.466], [9.452, 6.864, 19.939], [3.114, 6.724, 23.568], [5.78, 8.479, 22.467], [1.504, 1.385, 18.578], [2.701, 10.179, 18.192], [8.764, 8.28, 16.908], [1.491, 4.99, 18.38], [5.236, 0.07, 18.402], [9.561, 7.698, 14.012], [8.857, 0.36, 15.738], [1.142, 1.322, 16.525], [4.018, 6.819, 16.032], [3.01, 0.158, 12.935], [4.949, 8.006, 17.549], [10.073, 9.66, 11.822], [0.151, 3.118, 18.201], [1.542, 9.99, 10.156], [3.474, 8.985, 15.429], [9.957, 7.621, 11.931], [7.935, 10.382, 18.124], [6.56, 5.179, 14.298], [7.342, 1.673, 14.86], [4.393, 7.002, 19.516], [10.022, 7.025, 15.925], [7.746, 5.539, 16.203], [0.278, 1.601, 20.287], [2.148, 0.032, 14.901], [5.441, 8.608, 20.362], [6.882, 4.935, 17.977], [6.158, 1.424, 16.571]]}, "structure_after_r2SCAN": {"cell_angstrom": [10.5, 10.5, 29.0], "elements": "O Si O O Si Si O O O O O Si O Si O Si O O Si O O O O Si Si O Si O Si O Si O O O Si Si O O Si O O O Si O Si O Si Si Si O O O Si Si O O O Si O O O O O O O Si O O O O O O O O O Hf Hf O O O O O O O O Hf O O O O O O O Hf O O O O O O Hf Hf O O O O Hf O Hf Hf O O O Hf Hf O O O O Hf O O O Hf O Hf O O O Hf Hf Hf O Hf O Hf O Hf Hf Hf Hf O O Hf O O O O In O O O O O O Po O In Po Po Po O O Po O Po O", "tags": "10000011001001100010110110111100101010111001000100110000111000100000101021221112222212211222121221111221111112211112122111212222222222111122111111111111111111111111111", "positions_angstrom": [[8.469, 9.31, 9.416], [5.124, 1.172, 6.03], [5.323, 3.706, 8.368], [8.865, 1.651, 5.733], [7.66, 2.62, 6.252], [10.136, 1.412, 6.703], [7.915, 1.892, 11.984], [3.929, 0.223, 10.322], [8.237, 4.099, 5.999], [4.528, 6.225, 8.374], [3.22, 2.672, 17.814], [8.641, 9.618, 7.86], [7.549, 8.554, 5.008], [3.895, 0.919, 11.803], [3.424, 2.419, 11.424], [0.167, 6.698, 8.394], [8.772, 8.165, 7.158], [3.753, 8.69, 8.835], [2.924, 10.019, 9.25], [9.89, 0.076, 7.581], [9.28, 3.508, 10.285], [5.397, 1.154, 12.412], [0.75, 8.021, 7.598], [0.899, 2.772, 12.75], [8.532, 9.298, 16.474], [2.434, 0.303, 7.894], [7.337, 8.709, 10.403], [7.997, 7.673, 11.476], [2.46, 3.464, 10.663], [3.328, 4.484, 9.802], [5.025, 7.752, 8.418], [9.002, 6.321, 5.189], [6.232, 1.824, 10.055], [10.246, 2.674, 7.732], [0.41, 0.197, 10.94], [6.013, 2.256, 8.565], [6.874, 10.0, 11.245], [3.163, 4.462, 6.971], [10.292, 2.57, 9.38], [1.595, 4.019, 11.926], [3.383, 1.1, 19.9], [3.552, 1.296, 5.65], [1.809, 5.321, 6.668], [0.943, 1.338, 11.97], [9.44, 5.14, 6.218], [1.423, 5.681, 8.221], [2.34, 0.419, 6.284], [8.637, 3.389, 11.816], [8.935, 7.883, 5.549], [7.305, 10.165, 7.135], [9.865, 3.245, 12.87], [8.326, 2.754, 18.121], [4.047, 4.688, 8.362], [1.264, 8.144, 6.049], [5.156, 1.198, 7.668], [0.493, 4.634, 5.948], [6.168, 7.994, 9.555], [6.646, 1.074, 11.401], [9.983, 1.062, 9.926], [9.471, 5.82, 7.695], [0.996, 1.225, 5.878], [10.416, 8.448, 5.145], [7.709, 4.553, 12.378], [2.024, 6.709, 5.802], [6.22, 2.295, 5.54], [6.49, 9.203, 6.087], [7.465, 2.416, 7.856], [5.609, 8.139, 6.942], [10.332, 7.055, 9.889], [2.268, 9.375, 5.761], [1.37, 2.836, 9.645], [5.518, 10.246, 5.352], [4.817, 4.593, 23.788], [3.027, 6.321, 17.72], [7.301, 9.842, 22.02], [8.776, 2.842, 23.407], [5.363, 9.403, 16.473], [8.675, 8.039, 19.768], [7.113, 8.998, 15.723], [2.051, 2.839, 22.021], [4.819, 8.091, 23.784], [7.298, 2.843, 22.024], [10.024, 2.851, 21.82], [4.819, 1.092, 23.785], [8.747, 4.876, 19.282], [6.186, 4.593, 22.315], [4.776, 9.844, 21.828], [6.334, 2.919, 14.839], [1.527, 2.525, 14.19], [2.051, 6.339, 22.024], [2.377, 1.087, 23.835], [10.071, 1.094, 23.773], [5.934, 1.116, 20.236], [0.938, 4.589, 22.306], [5.802, 2.62, 18.134], [7.631, 8.093, 23.836], [2.376, 4.587, 23.836], [8.677, 1.062, 19.967], [0.548, 6.333, 18.177], [1.398, 7.993, 16.174], [4.516, 2.926, 19.747], [0.941, 8.088, 22.304], [4.773, 6.344, 21.829], [4.914, 4.469, 16.493], [1.323, 4.463, 16.289], [3.347, 4.551, 19.69], [4.459, 9.845, 19.777], [0.654, 4.502, 20.099], [1.835, 8.126, 18.279], [0.941, 1.088, 22.303], [7.632, 1.091, 23.834], [3.316, 8.008, 19.789], [4.17, 0.647, 15.603], [9.69, 9.747, 19.71], [9.821, 2.821, 19.699], [2.377, 8.09, 23.835], [9.155, 2.59, 15.433], [7.3, 6.342, 22.025], [2.054, 9.84, 22.018], [0.566, 2.668, 15.948], [5.983, 4.401, 20.133], [5.345, 6.227, 14.238], [10.07, 4.594, 23.78], [7.166, 1.058, 18.599], [10.071, 8.091, 23.776], [8.777, 6.34, 23.408], [4.771, 2.847, 21.83], [10.024, 6.343, 21.819], [7.629, 4.592, 23.838], [3.522, 2.838, 23.414], [8.778, 9.84, 23.405], [6.188, 1.091, 22.313], [10.027, 9.843, 21.819], [3.524, 9.838, 23.411], [0.73, 8.08, 20.142], [4.886, 2.527, 16.356], [0.617, 9.821, 18.312], [9.825, 6.496, 19.802], [3.523, 6.338, 23.414], [6.189, 8.092, 22.313], [1.937, 0.99, 18.444], [3.134, 9.772, 18.011], [9.205, 7.88, 16.851], [1.88, 4.618, 18.296], [5.682, -0.338, 18.267], [9.868, 7.391, 13.999], [9.269, -0.132, 15.507], [1.559, 0.979, 16.366], [4.304, 6.414, 15.954], [3.116, 0.035, 12.897], [5.335, 7.581, 17.444], [10.108, 9.607, 11.848], [0.592, 2.742, 18.097], [1.554, 9.864, 10.137], [3.888, 8.591, 15.287], [9.958, 7.569, 11.888], [8.396, 10.019, 17.953], [6.824, 4.893, 14.271], [7.814, 1.292, 14.761], [4.766, 6.583, 19.442], [10.413, 6.64, 15.82], [8.106, 5.168, 16.08], [0.69, 1.208, 20.133], [2.537, -0.384, 14.886], [5.84, 8.197, 20.215], [7.275, 4.526, 17.855], [6.623, 0.997, 16.415]]}, "run_times": ["melt and quench of 2 cells with the learned potential PET-MAD, 64 runs (167 atoms): 2,156 to 4,934 s each on 4 vCPUs (AMD EPYC, Intel Xeon).", "r²SCAN relaxation, 125 runs (167 atoms): 555 to 2,486 s each on 16 vCPUs (AMD EPYC, Intel Xeon).", "HSE06 single point, 4 runs (167 atoms): 668 to 1,699 s each on 16 vCPUs (AMD EPYC, Intel Xeon)."]}